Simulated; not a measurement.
{"material": "amorphous Zn₆₆Si₂₅W₉ oxide", "family": "amorphous oxide semiconductors", "design": {"base": "Zn", "second": "W", "second_percent": 9, "third": "Si", "third_percent": 25, "fourth": null, "fourth_percent": 0}, "nominal_atomic_percent": {"O": 58.85, "Si": 10.29, "W": 3.7, "Zn": 27.16}, "method": "One cell of this glass, which learned potentials quenched from the melt and DFT then relaxed. One cell's values scatter about the glass's. Springs kept the hot anions from pairing. So fast a quench leaves more disorder than a real glass has, and the composition may really crystallise or unmix. VASP then calculated the cells in r²SCAN+rVV10 at one k-point, without spin. A cell counts as relaxed if no force is over 0.15 eV/Å. A learned potential proposes how the ions follow a strain or a field, and directions in which it slides are pinned. That can leave one cell's modulus a fifth too high. The moduli are Voigt's averages, an upper bound. Neighbours are counted within 1.32 times the cation's usual distance to its three nearest anions, and their means are over the cations. The mean bond length averages each kind of bond's median. The formation energy is from the elements' crystals and molecules, whose runs had their own cutoff and k-meshes, with no correction. The electrons' responses are plain r²SCAN's. The spectrum is of independent electrons on a finer mesh, with the empty bands raised by HSE06's shift. Tauc's line is fitted where α is 30,000 to 200,000 per cm, and no gap is given where it ends well below the cells' lowest transitions. The index is at 633 nm, from ε∞ in a finite field, with that spectrum's dispersion.", "check_against_measurements": {"summary": "Against measurements on dense films and bulk glasses of oxides and oxynitrides, this method's mean error, and its root-mean-square error in a change, were: density 1% low and 5% (45 cases); Young's modulus 18% low and 21% (29 cases); index 1% high and 3% (34 cases); dielectric constant κ 3% low and 37% (76 cases); Tauc gap 13% low and 23% (31 cases, and 1 with no value). Over amorphous materials of all sorts, they were 1% high and 2% for 50 bond lengths, and 1% high and 13% for 53 coordination numbers. No formation energy or thermal conductivity was compared.", "properties": {"density": {"bar": "met", "least_change_taken_as_resolved": "12%"}, "Young's modulus": {"bar": "missed, with an error in a change of 21% (23% among films), against a bar of 11% and 64% for predicting no change", "least_change_taken_as_resolved": "26%"}, "refractive index": {"bar": "missed, with an error in a change of 4.1% among films, against a bar of 3.5% and 19% for predicting no change", "least_change_taken_as_resolved": "7%"}, "dielectric constant κ": {"bar": "missed, with an error in a change of 37% (45% among films), against a bar of 15% and 90% for predicting no change", "least_change_taken_as_resolved": "57%"}, "mean bond length": {"bar": "missed, with an error in a change of 2.7% among films, against a bar of 2% and 22% for predicting no change", "least_change_taken_as_resolved": "4%"}, "mean coordination number": {"bar": "missed, with an error in a change of 13% (15% among films), against a bar of 10% and 69% for predicting no change", "least_change_taken_as_resolved": "17%"}}}, "atoms_in_the_cell": {"O": 59, "Si": 10, "W": 4, "Zn": 27}, "density_g_per_cm3": 4.605, "youngs_modulus_gpa": 64.646, "mean_coordination": 4.341, "mean_bond_length_angstrom": 1.887, "formation_energy_ev_per_atom": -2.086, "static_dielectric_constant": 10.174, "refractive_index": 1.803, "bulk_modulus_gpa": 61.905, "shear_modulus_gpa": 24.377, "electronic_dielectric_constant": 3.143, "hse06_gap_between_levels_at_gamma_ev": 3.679, "failures": [], "structure_from_the_learned_potential": {"cubic_cell_side_angstrom": 11.108, "positions_angstrom": {"O": [[8.449, 11.063, 8.687], [10.297, 9.326, 10.987], [4.666, 10.557, 4.752], [3.13, 4.778, 9.293], [5.246, 9.874, 1.755], [11.035, 2.498, 2.095], [7.924, 7.113, 7.996], [5.967, 0.757, 7.682], [4.79, 7.091, 3.407], [6.949, 0.647, 5.385], [2.384, 3.343, 0.275], [8.414, 4.815, 9.397], [5.414, 9.194, 7.948], [0.934, 6.189, 4.332], [4.809, 2.384, 5.547], [9.802, 2.367, 8.401], [9.182, 2.756, 0.072], [10.598, 7.305, 1.735], [2.984, 8.081, 5.689], [1.393, 5.553, 1.344], [0.797, 3.968, 9.243], [4.035, 5.382, 0.944], [0.154, 10.167, 2.274], [8.611, 9.48, 1.964], [6.986, 4.799, 7.136], [6.464, 6.854, 5.434], [6.857, 0.885, 11.044], [9.651, 0.489, 0.863], [5.688, 4.728, 4.011], [8.663, 5.983, 3.458], [2.765, 2.105, 9.095], [2.727, 9.298, 8.575], [2.191, 9.399, 0.727], [8.443, 2.138, 2.545], [7.997, 3.586, 4.914], [7.152, 6.81, 0.986], [3.53, 0.321, 7.047], [0.832, 7.035, 10.367], [0.995, 0.923, 7.37], [4.439, 8.03, 10.201], [1.268, 10.974, 9.716], [10.852, 8.625, 5.68], [6.835, 4.196, 1.397], [2.278, 9.112, 3.363], [0.183, 3.407, 6.138], [4.013, 5.695, 5.681], [6.16, 5.99, 9.488], [7.18, 9.374, 10.35], [10.096, 5.294, 0.227], [8.245, 9.12, 6.367], [9.763, 6.222, 6.332], [3.939, 7.029, 7.924], [2.53, 0.395, 2.342], [4.119, 11.018, 9.897], [9.616, 1.033, 5.834], [10.304, 8.478, 8.379], [1.682, 6.141, 7.077], [2.791, 3.71, 2.73], [5.385, 1.874, 2.682]], "Si": [[9.671, 2.026, 1.457], [2.68, 4.589, 1.36], [7.384, 5.613, 8.464], [3.105, 6.734, 6.551], [9.982, 10.056, 1.283], [2.264, 3.497, 9.747], [4.13, 8.482, 8.632], [1.774, 10.045, 2.156], [0.149, 6.337, 0.597], [5.214, 6.156, 4.658]], "W": [[10.734, 1.939, 6.96], [9.642, 8.014, 6.81], [5.137, 0.673, 6.072], [2.722, 0.243, 8.796]], "Zn": [[6.545, 8.075, 6.919], [5.68, 5.877, 1.89], [4.388, 5.861, 10.152], [8.567, 1.29, 10.049], [8.559, 7.519, 2.09], [0.432, 5.256, 5.877], [6.991, 10.274, 1.028], [1.007, 9.023, 10.282], [8.299, 1.71, 4.427], [10.094, 3.916, 9.853], [8.108, 5.562, 5.436], [4.534, 0.226, 2.743], [8.128, 11.093, 6.827], [6.309, 3.582, 5.879], [1.442, 5.903, 8.952], [4.065, 9.528, 0.337], [4.482, 3.267, 3.52], [7.806, 4.187, 3.059], [6.516, 7.652, 10.466], [10.541, 6.125, 3.325], [8.089, 5.121, 0.218], [6.553, 2.269, 1.214], [4.054, 8.775, 4.09], [1.721, 2.095, 2.147], [1.298, 8.052, 4.629], [6.279, 10.871, 9.362], [8.983, 9.435, 9.591]]}}, "structure_relaxed_by_dft": {"cubic_cell_side_angstrom": 11.034, "positions_angstrom": {"O": [[8.422, 10.993, 8.601], [10.175, 9.224, 10.948], [4.624, 10.479, 4.705], [3.107, 4.764, 9.207], [5.175, 9.756, 1.814], [10.934, 2.552, 2.082], [7.901, 7.086, 7.946], [5.906, 0.844, 7.661], [4.785, 6.964, 3.359], [6.899, 0.595, 5.365], [2.341, 3.341, 0.276], [8.375, 4.795, 9.341], [5.348, 9.196, 7.849], [0.994, 6.075, 4.257], [4.736, 2.352, 5.505], [9.722, 2.357, 8.287], [9.087, 2.761, 0.051], [10.53, 7.288, 1.781], [3.034, 8.016, 5.605], [1.392, 5.554, 1.371], [0.777, 3.941, 9.147], [4.012, 5.361, 0.922], [0.129, 10.11, 2.301], [8.517, 9.466, 2.018], [6.93, 4.764, 7.098], [6.436, 6.819, 5.406], [6.797, 0.893, 10.968], [9.612, 0.5, 0.83], [5.716, 4.633, 4.064], [8.608, 5.923, 3.469], [2.752, 2.102, 9.024], [2.647, 9.233, 8.516], [2.13, 9.351, 0.693], [8.351, 2.109, 2.51], [8.005, 3.499, 4.933], [7.137, 6.813, 0.986], [3.482, 0.269, 7.003], [0.824, 7.001, 10.31], [1.007, 0.852, 7.341], [4.407, 8.01, 10.121], [1.197, 10.941, 9.696], [10.829, 8.518, 5.617], [6.779, 4.205, 1.401], [2.297, 9.034, 3.298], [0.257, 3.326, 6.038], [3.991, 5.605, 5.652], [6.124, 5.969, 9.436], [7.098, 9.358, 10.271], [10.038, 5.27, 0.262], [8.227, 9.033, 6.292], [9.742, 6.13, 6.336], [3.937, 6.991, 7.863], [2.493, 0.413, 2.315], [4.061, 10.953, 9.843], [9.602, 0.955, 5.735], [10.301, 8.439, 8.335], [1.665, 6.134, 7.022], [2.772, 3.693, 2.733], [5.343, 1.881, 2.654]], "Si": [[9.588, 2.032, 1.432], [2.665, 4.579, 1.371], [7.343, 5.59, 8.414], [3.104, 6.684, 6.493], [9.889, 9.996, 1.303], [2.243, 3.49, 9.673], [4.082, 8.457, 8.555], [1.742, 9.986, 2.133], [0.15, 6.333, 0.629], [5.206, 6.074, 4.649]], "W": [[10.684, 1.884, 6.874], [9.623, 7.938, 6.769], [5.078, 0.648, 6.053], [2.645, 0.248, 8.743]], "Zn": [[6.504, 8.055, 6.863], [5.655, 5.873, 1.851], [4.344, 5.86, 10.067], [8.496, 1.302, 9.938], [8.5, 7.497, 2.157], [0.468, 5.182, 5.822], [6.91, 10.217, 1.044], [0.947, 8.976, 10.163], [8.239, 1.635, 4.372], [10.03, 3.902, 9.782], [8.083, 5.486, 5.441], [4.48, 0.247, 2.743], [8.092, 10.994, 6.76], [6.291, 3.487, 5.877], [1.404, 5.896, 8.885], [4.008, 9.477, 0.351], [4.439, 3.241, 3.552], [7.719, 4.137, 3.087], [6.482, 7.628, 10.401], [10.486, 5.998, 3.305], [8.059, 5.113, 0.246], [6.498, 2.29, 1.188], [4.11, 8.708, 3.943], [1.684, 2.103, 2.104], [1.342, 7.947, 4.548], [6.178, 10.857, 9.306], [8.91, 9.369, 9.517]]}}, "run_times": ["melt and quench on the learned potential PET-MAD-S 1.6 (with VASP's single points, to correct its pressure), 6 runs (99 to 102 atoms): 1,779 to 3,825 s each on 16 vCPUs (AMD EPYC, Intel Xeon).", "r²SCAN+rVV10 relaxation in VASP, 6 runs (99 to 102 atoms): 802 to 5,619 s each on 16 vCPUs (AMD EPYC, Intel Xeon).", "r²SCAN response to a field in VASP, 4 runs (99 to 100 atoms): 3,057 to 4,876 s each on 16 vCPUs (AMD EPYC).", "r²SCAN+rVV10 force constants in VASP, 4 runs (99 to 100 atoms): 1,107 to 1,481 s each on 16 vCPUs (AMD EPYC).", "r²SCAN+rVV10 elastic constants in VASP, 6 runs (99 to 102 atoms): 1,733 to 2,941 s each on 16 vCPUs (AMD EPYC).", "HSE06 levels in VASP, 4 runs (99 to 100 atoms): 204 to 472 s each on 16 vCPUs (AMD EPYC, Intel Xeon).", "r²SCAN optical spectrum in VASP, 4 runs (99 to 100 atoms): 972 to 1,778 s each on 16 vCPUs (AMD EPYC, Intel Xeon).", "r²SCAN response to a field in VASP (again, by damped steps, as the Born charges had missed their sum rule) (100 atoms): 4,280 s on 16 vCPUs (AMD EPYC)."]}